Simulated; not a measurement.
{"formula": "ScAuGe", "space_group": "P-6m2", "property": "optical response and colour of a metal", "method": {"name": "r²SCAN", "program": "dft", "known_error": "In our tests on 21 metals, its reflectance near 633 nm missed the measured one by 4 percentage points in the median, but by 19 to 28 in copper, TiN and AuAl₂, and in an earlier test by 38 in VN."}, "notes": ["The spectrum is that of independent particles, without local fields or spin–orbit coupling. The free electrons' damping isn't calculated, but taken as 0.1 eV. The transitions between bands are smeared by 0.1 eV, and their lifetimes, which would smooth peaks and dips, are left out.", "A reflectance is a flat surface's at normal incidence, and the colour is that of its mirror reflection in daylight. They and ε are means over polarisations. The film is free-standing and has that mean ε, and the sunlight is AM1.5G. The sphere is far smaller than the wavelength, and a value for a range is a mean over photon energy. The dip is the lowest clear local minimum from 390 to 750 nm, and its place is only rough.", "r²SCAN puts the filled d bands of Au too high, so any transitions from them begin too low, in a true metal by some tenths of an eV."], "caution": "Some of these results are doubtful; see the notes after them.", "values": {"unscreened_plasma_energy_of_free_electrons_eV": null, "polarisation_of_plasmon_and_onset": "none, as they are those of the mean ε", "lowest_plasmon_eV": null, "interband_onset_eV": null, "reflectance_percent": {"450 nm": 53, "550 nm": 53, "633 nm": 52, "650 nm": 53}, "permittivity_at_633_nm": {"ε1": 4.3, "ε2": 19}, "dip_in_reflectance": {"wavelength_nm": 490, "reflectance_percent": 49}, "interband_ε2": {"0.5 eV": 7.0, "0.75 eV": 11, "1 eV": 20, "1.25 eV": 26, "1.5 eV": 38, "2 eV": 18, "3 eV": 19, "5 eV": 8.5}, "colour_CIELAB": {"L*": 77, "a*": 0, "b*": 0, "C*": 0}, "sunlight_absorbed_by_an_opaque_piece_percent": 47, "daylight_through_a_10_nm_film_percent": 24, "width_of_hyperbolic_range_eV": 0.0, "absorption_of_a_small_sphere_in_water_um2_per_um3": {"400 to 700 nm": 11, "700 to 1350 nm": 3.0}, "mean_interband_ε2_from_800_to_2500_nm": 21}, "structure": {"cell": {"a": 4.3, "c": 6.974}, "sites": [["Sc", "1a", 0, 0, 0], ["Sc", "1b", 0, 0, 0.5], ["Au", "2h", "1/3", "2/3", 0.2056], ["Ge", "2i", "2/3", "1/3", 0.2978]], "relaxed_in": "r²SCAN", "starting_structure": "a calculated one from the Alexandria database"}, "ground_state": {"method": "r²SCAN", "program": "dft", "energy_above_hull_meV_per_atom": 17, "magnetic_order": "none"}, "notes_on_the_results": {"notes": ["In this method it is a semimetal, whose few free carriers depend on how the Fermi level is smeared. Their plasma energy comes out about 1.5 eV (1.6 across c and 1.1 along c), which is too rough to count as a value, and the plasmon gets none either.", "Up to 8 eV, the mean ε₂ of the transitions between bands has a local peak of 38 at 1.5 eV. It is already over 1 at 0.3 eV, the lowest energy that is looked at, so no onset is given.", "At 633 nm, by axis, ε is 13 + 15i across c and −13 + 26i along c. Depending on the polarisation, it reflects 44% across c and 68% along c, a contrast of 24 points.", "The absorption of a small sphere of it in water has no strong, clear peak between 0.5 and 5 eV, but rises to 62 μm² per μm³ by 5 eV. The sphere's plasmon needs ε₁ near −3.5 and a small ε₂.", "From 1.66 eV to 2.51 eV, ε₁ is negative for one polarisation and positive for another, and that is the widest of several such stretches. But to count as hyperbolic it has to be larger in size than ε₂ in both, and no such range is 0.05 eV wide. Within that stretch it comes nearest at 1.92 eV, where ε is 12 + 15i across c and −14 + 29i along c.", "The remaining notes are on the crystal's structure and ground state.", "The crystal lies 17 meV per atom above another structure of this formula, a measured one (COD 1510169) in space group P6_3mc.", "Spin–orbit coupling takes the ground state's density of states at the Fermi level from 0.13 to 0.16 per eV per atom."]}, "run_times": {"this_property": ["r²SCAN single point with independent-particle optics (6 atoms, 700 k-points, 88 bands, k·p interpolation between the k-points): 78 s on 4 vCPUs (Intel Xeon)."]}}